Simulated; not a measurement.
{"formula": "Ba2BN2Br", "space_group": "R-3m", "property": "effective masses", "method": {"name": "r²SCAN+rVV10 without spin–orbit coupling or phonons, as the bare bands' conductivity masses, averaged over each edge's carriers at 300 K", "program": "The DFT code and BoltzTraP2 26.3.1", "known_error": "We have no test on bands as narrow as its holes', whose masses depend strongly on the functional, and whose real carriers often hop as small polarons, while in our tests the electrons' masses of 12 semiconductors were 8% off HSE06's."}, "notes": ["A carrier's mass is the harmonic mean over directions.", "The distance to the next band is the least at one k-point, among the states within 0.1 eV of the edge.", "Coordinates of k are in the reciprocal axes of the conventional cell.", "The remaining notes are on the crystal's structure and ground state.", "The gap in r²SCAN+rVV10 is typically 20 to 30% too narrow, by our tests."], "structure": {"cell": {"a": 4.372, "c": 27.261}, "sites": [["Ba", "6c", 0, 0, 0.2529], ["B", "3a", 0, 0, 0], ["N", "6c", 0, 0, 0.0492], ["Br", "3b", 0, 0, 0.5]], "relaxed_in": "r²SCAN+rVV10", "starting_structure": "a calculated one, made by putting other elements into a structure from the Materials Project or the Crystallography Open Database and relaxing it with the learned potential PET-OMat"}, "values": {"electron_mass_mₑ": 0.41, "electron_masses_by_direction_mₑ": {"in the ab plane": 0.41, "along c": 0.43}, "electron_density_of_states_mass_mₑ": 0.41, "effective_density_of_conduction_states_at_300_K_per_cm3": 6.5e+18, "conduction_bottom_at": "Γ", "distance_to_the_next_conduction_band_eV": 1.28, "hole_mass_mₑ": 4.9, "hole_masses_by_direction_mₑ": {"in the ab plane": 3.6, "along c": 14}, "hole_density_of_states_mass_mₑ": 11, "effective_density_of_valence_states_at_300_K_per_cm3": 9.4e+20, "valence_top_at": "zone-boundary point k = (0.5, 0, 0.5)", "distance_to_the_next_valence_band_eV": 0.02}, "ground_state": {"method": "r²SCAN+rVV10", "program": "dft", "energy_above_hull_meV_per_atom": 0, "magnetic_order": "none"}, "run_times": {"this_property": ["r²SCAN+rVV10 single point with band energies, 2 runs (6 atoms, 64 k-points): 7 s (bands at 68 k-points) and 10 s (bands at 49 k-points) on 4 vCPUs (Intel Xeon).", "r²SCAN+rVV10 single point with band energies, 3 runs (6 atoms, 64 k-points): from 6 s to 7 s (both of those: bands at 320 k-points) on 16 vCPUs, summing to 20 s.", "BoltzTraP2, band interpolation and Boltzmann transport (6 atoms, 3 bands, 308 irreducible k-points): 5 s on 4 vCPUs (AMD EPYC).", "Together these used 6.8 vCPU-minutes."]}}